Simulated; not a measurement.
{"formula": "ZnPdF6", "space_group": "R-3", "property": "large polarons", "method": {"name": "r²SCAN, by Fröhlich's model and Feynman's solution of it, from the band masses, the Born charges and the vibrations at Γ", "program": "dft", "known_error": "In our tests on six simple semiconductors and halides, the electrons' coupling lay within 20% of the value that follows from measurements in five (listed by Devreese, arXiv:cond-mat/0004497) and was half of it in CuCl (whose measured phonon we took from memory), and holes, edges of d or f bands and compounds of Pb, Bi or Po weren't tested."}, "notes": ["Masses are in electron masses, at the polar phonons' energy from each band edge, and α is the Fröhlich coupling. The model leaves out short-range forces, which can trap a carrier whatever its α.", "Here k is in the reciprocal vectors of the cell that is given.", "The remaining notes are on the crystal's structure and ground state.", "In our tests on compounds of Rh, Ir, Pd, Pt or Au with oxygen or a halogen, the gap in r²SCAN was typically 30 to 50% narrower than HSE06's, which may itself be too wide."], "caution": "Some of these results are doubtful; see the notes after them.", "structure": {"cell": {"a": 4.954, "c": 13.646}, "sites": [["Zn", "3a", 0, 0, 0], ["Pd", "3b", 0, 0, 0.5], ["F", "18f", 0.0102, 0.3594, 0.2485]], "relaxed_in": "r²SCAN", "starting_structure": "a measured one from the Crystallography Open Database"}, "values": {"electron_frohlich_coupling": 4.34, "electron_polaron_binding_meV": 217, "electron_polaron_mass_m_e": null, "hole_frohlich_coupling": 4.01, "hole_polaron_binding_meV": 199, "hole_polaron_mass_m_e": 9.4, "mean_longitudinal_polar_phonon_meV": 47}, "ground_state": {"method": "r²SCAN", "program": "dft", "energy_above_hull_meV_per_atom": 0, "magnetic_order": "none"}, "notes_on_the_results": {"notes": ["ε∞ is 3.56 and ε₀ is 6.34, and 1/ε∞ − 1/ε₀, as a mean over directions, is 0.123. The longitudinal polar modes that screen most lie between 25 and 80 meV. One mean stands for them only roughly.", "Electrons, at the zone-boundary point k = (0, 0.5, 1): the conductivity mass is 3.5, and α uses ⟨√m⟩² = 4.0. Summed over the polar modes, α is 4.34, and with a mean phonon of 47 meV the length √(ħ/2mω) is 4.5 Å. The polaron is bound by 217 meV, and its mass is 12. With the band's anisotropy, the coupling adds to the polaron's mass, to first order, as α = 4.89 would in a round band. By direction and band, the masses run from about 2.3 to 10 or more, so one mass stands for them only roughly. So heavy a carrier, with so short a length, may really be a small polaron, which this model doesn't describe. The band is no ellipsoid, and by a rough estimate its warping could change the polaron's mass by over a fifth. So the polaron's mass counts as no value.", "Holes, at the zone-boundary point k = (0, 0.5, 1): the conductivity mass is 3.4, and α uses ⟨√m⟩² = 3.4. Summed over the polar modes, α is 4.01, and with a mean phonon of 47 meV the length √(ħ/2mω) is 4.9 Å. The polaron is bound by 199 meV, and its mass is 9.4. So heavy a carrier, with so short a length, may really be a small polaron, which this model doesn't describe.", "Each band within 0.12 eV of an edge is calculated out to 0.4 Å⁻¹ from it, and interpolated smoothly between the calculated directions. The conductivity mass is from the carriers' mean squared speed in those bands, by Boltzmann's weights. Their kT is set to two fifths of the phonons' energy, so that a parabolic band's current would be carried at that energy.", "For the coupling and the range of masses, a band is taken as a parabola in each direction, which understates α and the polaron's mass where it flattens further out. Where it doesn't reach the phonons' energy, the parabola is fitted where it comes nearest to that, and is rough. In the coupling, a split-off band counts by its Boltzmann factor at 300 K, or is left out if it's over 0.04 eV away and flat in some direction. A polaron's mass is the conductivity mass times the factor that Feynman's whole solution gives for the ellipsoid that best fits its band."]}, "run_times": {"this_property": ["r²SCAN DFPT Γ-point phonons, permittivity and Born charges with their ground state (8 atoms, 196 k-points, 196-point k-mesh for the density and further k-points of its own for the field's response): 17 s on 16 vCPUs (AMD EPYC).", "r²SCAN single point with band energies (8 atoms, 100 k-points, bands at 189 k-points): 10 s on 4 vCPUs (AMD EPYC).", "Together these used 5.2 vCPU-minutes."]}}